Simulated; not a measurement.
{"material": "amorphous Hf₇₇Al₁₅Zr₈ oxide", "nominal_atomic_percent": {"Al": 5.13, "Hf": 26.32, "O": 65.81, "Zr": 2.74}, "how_its_cells_were_made": "The learned potential PET-MAD-S 1.6 cooled 6 melts of about 99 atoms (starting temperature 3900 to 4500 K) at 87 to 99 K/ps, with its pressure corrected to DFT's, to 45% of their starting temperature, and then to 300 K in a few ps. VASP, in r²SCAN+rVV10 without spin, then relaxed each glass's atoms and volume at 0 K. Springs kept the hot anions from pairing. So fast a quench leaves more disorder than a real glass has, and the composition may really crystallise or unmix.", "cell": "Number 3 of 6. One cell's values scatter about the glass's.", "atoms_in_the_cell": {"Al": 6, "Hf": 26, "O": 67, "Zr": 3}, "structure": {"method": "A learned potential's quench, last relaxed in r²SCAN+rVV10 by our DFT code.", "cubic_cell_side_angstrom": 10.631, "positions_angstrom": {"Al": [[7.3, 7.79, 1.18], [8.48, 1.6, 10.31], [5.05, 9.29, 1.06], [1.28, 1.07, 4.12], [9.5, 0.85, 2.76], [4.01, 1.47, 4.32]], "Hf": [[2.06, 7.91, 6.09], [7.39, 4.57, 1.01], [4.35, 4.2, 9.3], [9.3, 6.04, 5.44], [2.54, 6.68, 1.27], [4.95, 9.56, 6.38], [10.24, 8.31, 3.34], [6.57, 3.81, 4.81], [0.17, 4.29, 2.99], [7.53, 10.62, 7.94], [6.01, 1.81, 2.02], [7.12, 9.99, 4.04], [9.61, 9.38, 0.2], [10.62, 4.4, 10.51], [9.98, 9.65, 6.17], [4.3, 0.93, 9.76], [9.87, 2.35, 5.89], [0.93, 4.76, 7.11], [3.27, 4.48, 4.81], [2.95, 3.27, 1.36], [4.66, 7.8, 9.11], [4.87, 7.47, 3.62], [6.17, 6.39, 6.56], [7.73, 3.98, 8.31], [9.39, 6.97, 8.71], [2.21, 10.02, 1.84]], "O": [[0.77, 2.71, 7.31], [5.95, 8.14, 7.6], [3.48, 6.19, 2.99], [2.76, 7.37, 9.96], [3.63, 5.06, 0.45], [0.95, 5.52, 1.27], [8.39, 7.75, 10.35], [2.78, 0.33, 3.5], [2.15, 4.13, 3.13], [0.84, 2.93, 1.32], [6.56, 3.71, 2.76], [4.76, 3.02, 5.09], [0.98, 9.17, 7.33], [9.36, 4.13, 7.1], [7.38, 2.52, 0.65], [10.63, 6.74, 6.84], [7.44, 5.63, 4.94], [4.69, 6.0, 8.24], [7.71, 0.85, 2.7], [0.47, 10.53, 2.8], [0.5, 5.53, 8.93], [4.94, 5.73, 4.98], [9.17, 10.29, 4.24], [9.89, 2.61, 9.73], [10.17, 6.27, 3.54], [9.12, 0.75, 6.94], [2.89, 4.05, 6.93], [3.7, 8.42, 5.02], [3.39, 8.62, 7.65], [0.04, 4.36, 5.11], [6.87, 6.27, 1.88], [0.95, 10.16, 0.07], [6.15, 8.2, 5.04], [8.0, 6.29, 7.4], [6.3, 4.54, 9.78], [2.39, 2.38, 4.91], [9.03, 8.02, 5.05], [0.12, 8.19, 9.61], [8.02, 2.61, 5.18], [4.67, 2.71, 0.19], [2.14, 5.97, 5.71], [1.14, 8.17, 1.89], [9.29, 4.34, 1.6], [6.23, 8.79, 2.45], [2.05, 3.35, 9.86], [5.83, 8.05, 0.08], [3.85, 0.56, 6.01], [5.45, 10.5, 8.38], [6.33, 4.32, 6.94], [4.16, 2.44, 2.72], [0.89, 8.76, 4.8], [9.67, 0.87, 0.93], [8.76, 5.14, 9.82], [7.56, 2.0, 8.67], [5.53, 0.3, 0.74], [10.39, 2.2, 3.7], [4.26, 2.41, 8.32], [8.77, 8.74, 1.95], [3.74, 8.59, 2.07], [8.81, 8.94, 7.73], [6.76, 10.45, 6.02], [0.62, 0.68, 5.69], [3.69, 9.6, 10.34], [8.25, 10.49, 9.87], [2.31, 0.67, 8.78], [2.7, 1.17, 0.82], [5.5, 0.56, 3.76]], "Zr": [[1.88, 9.12, 9.14], [0.97, 1.59, 10.29], [2.67, 1.97, 7.03]]}}, "density": {"method": "The volume that VASP's r²SCAN+rVV10 gave after the learned potential's quench.", "known_error": "It was 4% from the measured density (root mean square) in 45 oxide glasses and dense films.", "g_per_cm3": 8.5}, "thermal_conductivity": {"method": "Calculated by the harmonic theory of Allen and Feldman, in r²SCAN+rVV10 without spin, by our plane-wave PAW DFT code. That relaxed the cell's atoms again at its volume, to 0.003 eV/Å, and found its force constants by perturbation theory, at 500 eV and Γ. They were interpolated to 4×4×4 wavevectors, with the long-ranged forces of the Born charges. A mode's diffusivity sums its couplings to the others by the heat flux, and we gave that sum's delta function a Gaussian's standard deviation of 1.2 meV, which is four spacings of the lower half of the modes. The modes have Bose–Einstein statistics, and the structure is frozen at every temperature. Anharmonicity, the long free paths of sound waves, any electrons' heat and a film's interfaces are left out.", "known_error": "It usually reads low, and it failed its check on films. For about 55 bulk oxide glasses at room temperature, it gave a median 0.8 of the measured value, and 0.65 to 1.1 for eight in ten. About a quarter of those were measured as diffusivities, which we multiplied by our own heat capacities. For 19 oxide and nitride films the median was 0.8 too, but that range was 0.5 to 1.6, and it predicted the changes between one laboratory's films no better than assuming none. In–Zn and In–Ga–Zn oxides read 0.45 to 0.75, and no oxide of Hf or Zr could be checked. Other temperatures are nearly unchecked, and the cold values can be much lower still, as Si₃N₄'s was at 100 K.", "at_300_k_w_per_m_k": 0.826, "along_x_y_and_z_at_300_k_w_per_m_k": [0.833, 0.818, 0.826], "by_temperature_w_per_m_k": {"100 K": 0.364, "150 K": 0.525, "200 K": 0.656, "250 K": 0.754, "300 K": 0.826, "400 K": 0.917, "500 K": 0.969, "600 K": 1.0}}, "dielectric_response": {"method": "Perturbation theory in r²SCAN+rVV10 by our DFT code, on a shifted 2×2×2 mesh, with the ions' part from the harmonic modes at Γ. One soft mode can dominate that part in a cell.", "known_error": "These weren't themselves checked against measurements. In 356 oxide cells both constants were a median 2% above those of a method in VASP, whose static constant erred by about 25% against measured oxides. That one was 1.6 to 1.8 times too high for five of nine films with much La or Zr, and only 0.4 to 0.6 of the four highest measured constants, those of Nb₂O₅, SrTa₂O₆, LaLuO₃ and a bismuth borate.", "electronic_dielectric_constant": 4.26, "static_dielectric_constant": 17.9, "mean_born_charges_e": {"Al": 3.1, "Hf": 4.93, "O": -2.41, "Zr": 4.9}}, "run_times": ["r²SCAN+rVV10 relaxation, perturbation theory with a field and Allen–Feldman sums in our DFT code (102 atoms): 903 s on 16 vCPUs (AMD EPYC)."]}